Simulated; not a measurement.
{"formula": "NaClO3", "space_group": "P2_13", "property": "the elastic constants, and the bulk, shear and Young's moduli", "method": {"name": "small strains, starting from the crystal as relaxed in LDA", "program": "our DFT code", "run_in": "LDA", "as_run": ["Our DFT code strained the relaxed crystal, in LDA."], "in_general": "The cell is strained slightly along each independent direction, its atoms are relaxed, and the elastic constants are read from the stresses, in the ground state's own method and magnetic order. The moduli are Hill's means for a dense polycrystal at 0 K. They say how a perfect crystal gives at first, and nothing of when it yields or breaks. Our DFT code, VASP or ABINIT gives the forces and stresses, and our own scripts fit the constants to them. Outside our DFT code they also relax the atoms, and they correct VASP's stress for its cutoff."}, "notes": ["Our DFT code strained the relaxed crystal, in LDA."], "values": {"bulk_modulus_in_GPa": 38, "shear_modulus_in_GPa": 18, "Young's_modulus_in_GPa": 47}, "structure": {"cell": {"a": 6.375}, "sites": [["Na", "4a", 0.0724, 0.0724, 0.0724], ["Cl", "4a", 0.4114, 0.4114, 0.4114], ["O", "12b", 0.0017, 0.2055, 0.4069]], "relaxed_in": "LDA", "starting_structure": "a measured one from the Crystallography Open Database"}, "notes_on_the_results": {"notes": ["Elastic constants in GPa (atoms relaxed under strains of about 1%): C₁₁ = 70.4, C₁₂ = 21.3, C₄₄ = 14.6.", "A polycrystal, by Hill's mean: bulk modulus 37.6 GPa, shear modulus 18.0 GPa, Young's modulus 46.7 GPa, Poisson's ratio 0.29."]}, "run_times": {"this_calculation": ["Our DFT code, LDA relaxation in a fixed cell for the elastic constants, 2 runs (20 atoms, 5×5×5 k-mesh): 33 s (7 steps) and 40 s (8 steps) on 16 vCPUs (AMD EPYC).", "Our DFT code, LDA relaxation in a fixed cell for the elastic constants (20 atoms, 5×5×5 k-mesh, 1 step): 5 s on 4 vCPUs (AMD EPYC).", "Together these used 20 vCPU-minutes."]}}